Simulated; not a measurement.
{"formula": "Ge3As2Se6", "space_group": "R-3m", "property": "electronic permittivity and Born charges", "method": {"name": "HSE06 perturbation theory, with the ions held, on the structure from r²SCAN+rVV10", "program": "dft", "known_error": "In our tests of HSE06 on 19 crystals without moments, the electronic permittivity was typically 2% from the measured one, and at worst 35% too low."}, "caution": "Some of these results are doubtful; see the notes after them.", "structure": {"cell": {"a": 3.868, "c": 57.085}, "sites": [["Ge", "3a", 0, 0, 0], ["Ge", "6c", 0, 0, 0.2751], ["As", "6c", 0, 0, 0.4504], ["Se", "6c", 0, 0, 0.0863], ["Se", "6c", 0, 0, 0.1919], ["Se", "6c", 0, 0, 0.3621]], "relaxed_in": "r²SCAN+rVV10", "starting_structure": "a calculated one from the Alexandria database"}, "values": {"electronic_permittivity": null, "refractive_index": null, "principal_refractive_indices": null, "birefringence": null, "reflectance_below_the_gap": null, "electronic_polarisability_Å3_per_formula_unit": null, "electronic_permittivity_tensor": null, "born_charges_e": null}, "ground_state": {"method": "r²SCAN+rVV10", "program": "dft", "energy_above_hull_meV_per_atom": 112, "magnetic_order": "none"}, "notes_on_the_results": {"notes": ["The numbers that follow are only as calculated, and are too unsure to count as results. The response to a field didn't converge with the k-points of our usual mesh, and no finer one was run.", "Electronic permittivity ε∞, with the ions held: 36.20 in the plane of a and b and 20.52 along c, with a mean of 30.98. Well below the gap and above the vibrations, the mean gives a refractive index of 5.566, and the birefringence is 1.486, with the lower index for a field along c.", "Born charges in e, as means over directions: Ge1 +5.85 (principal values +4.02, +6.77 and +6.77), Ge2 +5.90 (principal values +4.12, +6.78 and +6.78), As +7.74 (principal values +3.13, +10.05 and +10.05), Se1 −5.96 (principal values −6.80, −6.80 and −4.28), Se2 −4.66 (principal values −6.60, −6.60 and −0.78), Se3 −5.95 (principal values −6.82, −6.82 and −4.21).", "Where the gap without exact exchange is narrow or closed, as it is here, HSE06's electronic permittivity can be far off.", "The structure's stability wasn't tested in HSE06. In r²SCAN+rVV10 a vibration at Γ is imaginary, at 82i cm⁻¹.", "The remaining notes are on the crystal's structure and ground state.", "In r²SCAN+rVV10, a gap as narrow as this crystal's is often half the real one, or less."]}, "run_times": {"this_property": ["HSE06 single point (11 atoms, 49 k-points): 23 s on 16 vCPUs (AMD EPYC).", "HSE06 DFPT permittivity and Born charges with their ground state (11 atoms, 49 k-points): 23 min on 32 vCPUs (AMD EPYC).", "Together these used 13 vCPU-hours."]}}